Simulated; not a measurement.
{"film": "Ru", "face": "Ru(10-11)", "precursor": "Ru(acac)2(CO)2", "co_reactants": ["O3"], "abbreviations": {"Hacac": "acetylacetone (enol), C5H8O2", "acac": "acetylacetonate, C5H7O2"}, "about": "A calculated cycle of thermal atomic layer deposition (ALD), in growth on one face of the film itself, so it says nothing of nucleation on another material. Its values are calculated, and use a measurement only where they say so. The precursor and the process may never have been tried, and volatility wasn't calculated. * marks an adsorbed species, (g) a gas and (s) a solid. Formulas show which atoms are joined, and no multiple bonds.", "caveat": "In rev-vdW-DF2's tests of this slab with Cl, CO and an adatom, a finer k-mesh than the energies' moved an energy of adsorption by up to 0.02 eV (1.0%), a wider cell (where the site was the same) by 0.008 eV (0.4%), and more held layers by 0.09 eV (4.8%), where the percentages are of those energies' mean size.", "series": ["Thermal ALD on Ru(10-11) with O3, in which the metal's precursor changes", "Thermal ALD on Ru(10-11) from Ru(acac)2(CO)2, in which the co-reactant changes", "Thermal ALD from Ru(acac)2(CO)2 and O3, in which the film or its face changes"], "conditions": "Ru(acac)2(CO)2 at 10 Pa for 2 s, then O3 at 100 Pa for 10 s, each followed by 5 s in vacuum.", "method": {"slab": "The slab was cut from the crystal at rev-vdW-DF2's lattice (a = 2.711, c = 4.276 Å), and is 6.5 Å thick, with its lowest 50% of atoms held. In rev-vdW-DF2 its surface energy is 10% above that of the lowest face that was tried, (0001).", "dft": "Plane-wave PAW DFT in our DFT code. Each adsorbed fragment and each step was calculated alone on a slab about 11 to 14 Å wide. Learned potentials proposed poses and paths, and rev-vdW-DF2 gave the structures and the adsorbates' harmonic vibrations. r²SCAN+rVV10, optB88-vdW and RPBE are single points on those. optB88-vdW is close kin to rev-vdW-DF2, so their agreement shows little. RPBE has no dispersion, and can leave a molecule unbound on those structures, which acts as a false barrier to its landing, so its kinetics means little for bulky precursors.", "network": "The steps were listed by rule: the loss of each ligand, the scissions of small fragments, chosen transfers of H and of ligands, and the ways to volatile products. A step outside that list may be faster. A metal complex or silane that any of our cycles doses is taken only in the pose in which it lands, even where a step makes it on the face. Some have a form that is lower by 0.2 to about 2 eV, so such a step can be far too slow. A larger ligand breaks down only by the one or two routes that a rough search with the learned potential PET-MAD found easiest, and takes H in one order. That choice matters: for one Ru precursor, adding other cycles' carbon fragments cut the growth 7 to 600 times, and the precursor's own deposition thousands of times.", "rates": "Harmonic transition-state theory, on the adsorbates' own modes less a saddle's lowest, with those under 50 cm⁻¹ raised to that, and ideal gases with their full entropy. There's no tunnelling, and equivalent paths count once. Diffusion and a molecule's landing in its adsorbed state are assumed to have no barrier. An atom joins or leaves a solid, with no barrier, as a bare adatom. On a flat face a lone one usually lies well above the solid, so the last ligand may leave more easily at a real step or island. A metal atom can also do so with one of the face's O, as at a kink, and in a further run with one halogen. Either can give etching, which may or may not be real. Where DFT's layers of a compound film's own elements, or of Al or Zn, gather into islands, atoms also pass straight between those and the solids, which can speed etching as well as growth, though a step's values are a lone adatom's. Other atoms first have to leave theirs.", "simulation": "Our own mean-field rate equations, with 15 sites a nm² and nothing fitted to measurements, ran from the clean face for up to 100 cycles. Residues can go on building up for thousands, so even a growth that isn't marked as still changing may later fall, or stop. By-products never return, one with a metal, Si or B but no C or H leaves no faster than its vapour pressure in that functional allows (where it isn't also a reactant, and the calculated solids and 100 Pa of O2 can make it up; RPBE's is often many powers of ten above the others', and can give false etching), and the face keeps its structure. In a cycle, residues stay on top and block the face, and a solid that their chemical potentials favour is only noted. The precursor was also run by itself, on the steps that all its cycles on this face share, and once more with its metal's carbides, nitrides, oxides and phosphides free to grow and one atomic layer of the film within reach. Any carbon of its own can also become graphite, with no barrier, in a third such run, and in no other. In those three its own O, and its N except on a nitride, are crowded as its other fragments are. No other solid has a surface of its own, so the model can miss the growth of an oxide that ends a real window. The cycles ended sooner only where they repeated exactly, or were very slow to integrate. Any others are marked as still changing if their deposit varied by over 5% plus 0.005 atoms a nm² in the last 30, unless they swing. A swing's mean can depend on the time steps. Bare foreign adatoms that are under 1e-20 a site name no solid, unless the face also holds islands of them, or bare carbon chains.", "crowding": "A fragment's binding weakens as in DFT's layers of it, or of one with the same two or more atoms other than H, and steeply beyond the densest, which a small cell can make too sharp for a large ligand. Any other, and NH3, is raised by the layer's spreading pressure times its van der Waals footprint, and if it's volatile by at most its binding. Any attraction in DFT's layers is left out, unless single atoms gather into islands. A gas with a calculated vapour pressure counts as volatile above 1e-4 Pa, a sharp switch that can itself start or stop the growth. Only this cycle's own layers lend their curves, so another cycle on this face may crowd the same fragment differently. A molecule that may lie on top of the layer takes almost no room, so one that evaporates slowly can pile up past a layer. A metal complex's saddle is raised as its reactants are, and any other by the mean of its two sides. There are no hydrogen bonds between unlike species, so NH3 and H2O are hindered too much. In 5678 of our rev-vdW-DF2 calculations of a fragment or a saddle in a layer of another, made after this rule was chosen, the mean rise was 0.52 eV, and 0.80 eV by this rule, whose mean error was 0.50 eV (77% of the rises' mean size). 40% of those layers were of O, CO, Cl or F, and 75% on pure metals. A full layer can jam, since a step's products need their whole size in it, which can give a false lack of growth. Growth can be very sensitive to those sizes: making one residue 7% smaller cut one cycle's a hundredfold, and giving fragments that differ only in H their own sizes, in place of one, moved some onsets by over 200 K, in several functionals alike. The model also assumes that H crowds only H, that bare metal atoms crowd only each other, that a co-reactant's own O, N, halogen, Si, B, Al or Zn species crowd only each other (but for O beside a halide or oxide precursor), and that all the rest crowd each other. In DFT's layers those groups do crowd each other. The assumption stands in for a real layer's defects and for reactions on top of it, so the groups' amounts can add up to more than a real face holds. One further run has a single group. Where a layer was calculated in two cells, and its lone fragment binds more strongly in the wider one than in the narrower, that gain is left out, as is any smaller repulsion. Here an adsorbed metal atom with two or more O and nothing else is crowded as those O are, since by its footprint it would take the place of a layer of O. DFT's few cells of such oxides among O crowd them less than that, so their escape may be underestimated."}, "checks_against_measurements": ["This model missed our pass mark against published processes (70% of each outcome right, and temperatures within 50 K, better than guessing their median and 75% in order). So did an earlier version, whose cases guided its changes. It ran at its own doses, on flat faces, and is fitted to no case, but wasn't built blind to any. Growth counted, self-limited or not, at any temperature that the paper tried, unless one foreign solid stayed favoured. The figures are rev-vdW-DF2's. Its new cases are too few for a pass. Of 6 processes that grew the metal, it grew it in 3, but all of those are just old cases with one more dose. In 6 that grew an oxide or a nitride, it grew no metal, but nothing else either. For 7 precursors, its temperatures of decomposition were a mean 219 K from the published ones (42% of the absolute temperature; +162 K with its sign), or 120 K (23%; +40 K) if their carbon can become graphite, against 85 K for guessing their median. Many of the published ones are only upper bounds, and one is disputed. On the old cases, which are no test of the changes, it grew the metal in 19 of the 24 that did (RPBE in 4, and rev-vdW-DF2 in 2 if every adsorbate crowds every other), and wrongly in 3 of the 11 that didn't. It was off by 78 K (16%; +58 K) in 18 lowest reported temperatures of growth, against 47 K for guessing, and by 267 K (50%; +255 K) in 8 of decomposition, or 126 K (24%; +37 K) with graphite, against 86 K. Temperatures outside 50 to 650 °C count as those ends, and without graphite 9 of the 15 precursors didn't decompose below 650 °C. Most of the processes that grew the metal burn the ligands of Ru, Rh or Ir, and none confirms the model's growth from a chloride, or of a silicide or an aluminide.", "The model also missed our pass mark on published processes for Co, Cu, Ni, Pt, W and four nitrides, with no silicide or aluminide among them. They were listed beforehand, but the model was then changed after runs on closely related cycles, and a few weren't calculated. In rev-vdW-DF2 it grew the metal in 13 of 15 that did (7 if every adsorbate crowds every other, and 4 in RPBE), though two of those were only a Cu precursor's own decomposition. The count stayed at 13 until more of nitrogen's steps were added, which made it 14, but that came after these results had been seen, so the gain is no test. It grew the metal in just 2 of 12 more that had been set aside as poorer tests. It grew a conducting nitride in 2 of 10 that did, and only from 450 °C. Of 28 that gave an oxide, another nitride or nothing, it wrongly grew the conductor in 11 (4 with that crowding), and nothing in 14. With O₂ or O₃ as the only co-reactant, all 12 processes of Co, Cu, Ni and W really gave oxides, but it gave the metal in 7. It was off by a mean 122 K (23% of the absolute temperature; +89 K with its sign) in 11 lowest reported temperatures of growth, most of all on the nitrides, against 79 K for guessing their median. In 11 temperatures of decomposition, many only bounds and none on Cu or Ni, it was off by 264 K (51%; +264 K), or 135 K (26%; +84 K) with graphite, against 66 K. Those figures count as 650 °C the 2 that didn't grow below that, and the 7 that didn't decompose (1 with graphite).", "Against the tabulated enthalpies of 26 whole reactions of 12 precursors (halides, carbonyls and RuO₄), for each molecule of precursor, the mean absolute error was 1.57 eV (47% of the mean size) in rev-vdW-DF2, 1.59 (47%) in r²SCAN+rVV10, 1.94 (57%) in optB88-vdW and 1.76 (52%) in RPBE. Every one was too far uphill in every method, so the methods' spread doesn't show this error. VASP repeated three of them in all but RPBE, and was a further 0.05 to 0.36 eV uphill (2% to 13% of the error). In rev-vdW-DF2, 93 differences between them of over 0.3 eV (5.1 on average) were 15% off, and 95% had the right sign. So rev-vdW-DF2 missed our pass mark (0.5 eV and 15%). For 3 that burn two precursors' ligands, the mean absolute error was 5.53 eV (8.9% of the mean size) in rev-vdW-DF2, 4.46 (7.1%) in r²SCAN+rVV10, 5.67 (9.1%) in optB88-vdW and 4.88 (7.8%) in RPBE. So rev-vdW-DF2 missed our pass mark (the same).", "Against 15 barriers of small molecules on Ru, Rh, Ir and NiAl, derived from measurements (three are those of functionals that match molecular beams, one of them RPBE), the mean absolute error was 0.41 eV (46% of the mean size) in rev-vdW-DF2, 0.50 (55%) in r²SCAN+rVV10, 0.35 (39%) in optB88-vdW and 0.16 (18%) in RPBE. On average rev-vdW-DF2 put the 7 from the gas 0.56 eV (77%) too low, the 5 splittings on the surface 0.29 eV (31%) too low and the 3 recombinations 0.28 eV (22%) too high. In rev-vdW-DF2, 29 differences between them of over 0.2 eV (0.87 on average) were 58% off, and 86% had the right sign. So rev-vdW-DF2 missed our pass mark (0.2 eV and 25%, with differences under 50% off and 85% right in sign). RPBE met it. Trends between faces are barely tested. No measured case had a halogen, a precursor or a large ligand, or was on Mo or a silicide.", "Against 9 binding energies of H, O and small molecules on Ru, Rh and Ir, derived from measurements, the mean absolute error was 0.33 eV (29% of the mean size) in rev-vdW-DF2, 0.49 (43%) in r²SCAN+rVV10, 0.33 (29%) in optB88-vdW and 0.29 (25%) in RPBE. In rev-vdW-DF2, all of them were too strong. RPBE's error is mostly that of NH₃ and two alkanes, which it binds too weakly or not at all. In rev-vdW-DF2, 7 differences between them of over 0.2 eV (0.61 on average) were 25% off, and 100% had the right sign. So rev-vdW-DF2 missed our pass mark (0.2 eV and 25%, with differences under 50% off and 85% right in sign). Trends between faces are barely tested. No measured case had a halogen, a precursor or a large ligand, or was on Mo or a compound."], "this_network": {"fragments": 90, "steps": {"with a saddle": 152, "with no saddle on their lowest proposed path": 4, "with an estimated top": 6}, "layers": 11}, "how_steps_are_given": "Each functional's list is the reaction energy and the barrier (electronic, in eV), and log10 of the rate constant per second at 200, 300 and 400 °C. All are for the bare face, and count from reactants that lie apart, so crowding changes them. A rate is the constant times each reactant's coverage, and a landing's is for one site at its dose's pressure. The bonds and the prefactor are rev-vdW-DF2's, and the prefactor goes with the electronic barrier at 300 °C. The lists of fastest steps rank only scissions, chosen transfers and desorption, and not additions or most other reverse steps, which may be faster.", "cycle": {"simulation": "rev-vdW-DF2's at 275 °C", "outcome": "self-limited growth", "its last cycle's balance for each Ru atom, to two figures, without traces but with side reactions, which an endless supply of gas can make huge": "Ru(acac)2(CO)2(g) + 5.7e+06 O3(g) → Ru(s) + 6.3 CO2(g) + 5.7 CO(g) + 6.1 H2(g) + 8.5e+06 O2(g) + 0.88 H2O(g)", "route": "One closed route along that cycle's net flows, for one unit of Ru. Others run beside it, so its net reaction needn't be the balance.", "net": {"reaction": "Ru(acac)2(CO)2(g) + 10/3 O3(g) → Ru(s) + 4 CO2(g) + 8 CO(g) + 7 H2(g)", "electronic energy, and free energy at 200, 300 and 400 °C with each gas at 1 bar, in eV": {"rev-vdW-DF2": [-13.09, -24.59, -26.63, -28.66], "r²SCAN+rVV10": [-13.19, -24.7, -26.73, -28.76], "optB88-vdW": [-13.64, -25.14, -27.17, -29.2], "RPBE": [-15.18, -26.68, -28.71, -30.74]}, "agreement": "The functionals agree on the sign at 300 °C, where they differ by up to 2.08 eV, or 8% of its mean size.", "by_other_methods": {"about": "Enthalpy at 298 K, partly from measurement. The gases and the solid's free atoms are in each method, in Gaussians, with rev-vdW-DF2's vibrations. The atoms condense by their elements' measured enthalpies of sublimation (CRC Handbook, 2000), and a compound forms from its elements in rev-vdW-DF2. It has no spin–orbit coupling, whose lowering of a heavy atom would put deposition further downhill. No rate or simulation uses it. Against the tabulated enthalpies of 12 reductions of gaseous halides and oxides by H₂, the mean absolute error was 0.46 eV (20% of the mean size) in ωB97M-V, 0.55 (23%) in ωB97M(2) and 0.35 (15%) in CCSD(T). So ωB97M-V missed our pass mark (0.5 eV and 15%). On the 26 reactions by which the slabs' methods were checked, the mean absolute error was 0.72 eV (21% of the mean size) in ωB97M-V, 0.85 (25%) in ωB97M(2) and 0.32 (9.4%) in CCSD(T). On the 3 that burn ligands, the mean absolute error was 1.68 eV (2.7% of the mean size) in ωB97M-V, 1.68 (2.7%) in ωB97M(2) and 0.32 (2.1%) in CCSD(T) (on the 1 that gave a value). No scored case had Rh or Ir.", "enthalpy_at_25_°C_eV": {"CCSD(T)": -19.4, "ωB97M-V": -19.92, "ωB97M(2)": -19.48}}}, "doses": [{"dose": "Ru(acac)2(CO)2", "sum": "Ru(acac)2(CO)2(g) + 2 O* → Ru(s) + 8 CO(g) + 7 H2(g) + 4 C*", "steps": [{"step": "Ru(acac)2(CO)2(g) → Ru(acac)2(CO)2*", "rev-vdW-DF2": [-4.57, 0.0, 3.6, 3.6, 3.6], "r²SCAN+rVV10": [-5.49, 0.0, 3.6, 3.6, 3.6], "optB88-vdW": [-4.29, 0.0, 3.6, 3.6, 3.6], "RPBE": [-0.22, 0.0, -1.7, -2.4, -2.8]}, {"step": "Ru(acac)2(CO)2* → Ru(CH3C(O)CHC(CH2)O)(acac)(CO)2* + H*", "rev-vdW-DF2": [-0.89, 0.1, 12.3, 12.3, 12.4], "r²SCAN+rVV10": [-0.92, 0.11, 12.1, 12.2, 12.3], "optB88-vdW": [-0.88, 0.13, 11.9, 12.0, 12.1], "RPBE": [-1.42, 0.16, 11.6, 11.8, 11.9], "bonds_at_the_saddle": "C–H 1.45 Å", "log10_prefactor": 13.2}, {"step": "Ru(CH3C(O)CHC(CH2)O)(acac)(CO)2* → Ru(acac)(CO)2* + CH3C(O)CHC(CH2)O*", "rev-vdW-DF2": [-0.96, 0.51, 6.6, 7.5, 8.1], "r²SCAN+rVV10": [-0.94, 0.49, 6.8, 7.6, 8.2], "optB88-vdW": [-0.89, 0.54, 6.2, 7.1, 7.8], "RPBE": [-0.71, 1.13, 0.0, 2.0, 3.4], "bonds_at_the_saddle": "Ru–O 2.64 Å", "log10_prefactor": 11.9}, {"step": "Ru(acac)(CO)2* → Ru(acac)(CO)* + CO*", "note": "Its top isn't a converged saddle, but is held where a learned potential's was.", "rev-vdW-DF2": [-0.48, 0.05, 12.3, 12.4, 12.5], "r²SCAN+rVV10": [-0.54, 0.05, 12.3, 12.4, 12.4], "optB88-vdW": [-0.27, 0.06, 12.1, 12.3, 12.3], "RPBE": [-0.16, 0.03, 12.5, 12.6, 12.6], "log10_prefactor": 12.8}, {"step": "Ru(acac)(CO)* → Ru(acac)* + CO*", "rev-vdW-DF2": [0.08, 0.5, 7.9, 8.8, 9.5], "r²SCAN+rVV10": [0.18, 0.57, 7.1, 8.2, 8.9], "optB88-vdW": [0.0, 0.46, 8.3, 9.1, 9.7], "RPBE": [-0.01, 0.43, 8.6, 9.4, 10.0], "bonds_at_the_saddle": "Ru–O 2.93 Å", "log10_prefactor": 13.2}, {"step": "Ru(acac)* → Ru(CH3C(O)CHC(CH2)O)* + H*", "rev-vdW-DF2": [-0.56, 0.2, 11.9, 12.1, 12.2], "r²SCAN+rVV10": [-0.67, 0.14, 12.6, 12.7, 12.7], "optB88-vdW": [-0.4, 0.34, 10.5, 10.9, 11.2], "RPBE": [-0.41, 0.31, 10.8, 11.1, 11.4], "bonds_at_the_saddle": "C–H 1.49 Å", "log10_prefactor": 13.9}, {"step": "Ru(CH3C(O)CHC(CH2)O)* → Ru* + CH3C(O)CHC(CH2)O*", "rev-vdW-DF2": [-0.29, 0.74, 5.7, 7.0, 7.9], "r²SCAN+rVV10": [-0.27, 0.74, 5.7, 7.0, 7.9], "optB88-vdW": [-0.32, 0.74, 5.8, 7.1, 8.0], "RPBE": [-0.18, 0.8, 5.1, 6.5, 7.5], "bonds_at_the_saddle": "Ru–O 2.81 Å", "log10_prefactor": 13.5}, {"step": "CH3C(O)CHC(CH2)O* → CH2C(O)CHC(CH2)O* + H*", "times": "2", "rev-vdW-DF2": [-0.51, 0.26, 11.1, 11.4, 11.6], "r²SCAN+rVV10": [-0.65, 0.2, 11.8, 12.0, 12.1], "optB88-vdW": [-0.42, 0.36, 10.1, 10.6, 10.9], "RPBE": [-0.29, 0.44, 9.2, 9.8, 10.3], "bonds_at_the_saddle": "C–H 1.43 Å", "log10_prefactor": 13.7}, {"step": "CH2C(O)CHC(CH2)O* → CH2C(O)CHC(CH)O* + H*", "times": "2", "rev-vdW-DF2": [0.13, 0.85, 5.8, 7.1, 8.1], "r²SCAN+rVV10": [0.07, 0.87, 5.7, 7.0, 8.0], "optB88-vdW": [0.28, 0.98, 4.5, 6.0, 7.1], "RPBE": [0.34, 1.03, 3.9, 5.5, 6.7], "bonds_at_the_saddle": "C–H 1.60 Å", "log10_prefactor": 14.6}, {"step": "CH2C(O)CHC(CH)O* → CH2C(O)CHC(C)O* + H*", "times": "2", "rev-vdW-DF2": [-0.41, 0.46, 9.4, 10.2, 10.7], "r²SCAN+rVV10": [-0.53, 0.46, 9.4, 10.1, 10.6], "optB88-vdW": [-0.31, 0.49, 9.1, 9.9, 10.4], "RPBE": [-0.37, 0.21, 12.1, 12.3, 12.5], "bonds_at_the_saddle": "C–H 1.53 Å", "log10_prefactor": 14.2}, {"step": "CH2C(O)CHC(C)O* → CH2C(CH)O* + CCO*", "times": "2", "rev-vdW-DF2": [0.07, 1.1, 3.1, 5.1, 6.5], "r²SCAN+rVV10": [0.18, 1.29, 1.1, 3.4, 5.1], "optB88-vdW": [-0.02, 1.06, 3.5, 5.4, 6.8], "RPBE": [-0.39, 0.83, 6.0, 7.5, 8.6], "bonds_at_the_saddle": "C–C 2.11 Å", "log10_prefactor": 14.8}, {"step": "CH2C(CH)O* → CH2C(C)O* + H*", "times": "2", "rev-vdW-DF2": [-0.49, 0.4, 10.2, 10.8, 11.2], "r²SCAN+rVV10": [-0.64, 0.34, 10.8, 11.3, 11.6], "optB88-vdW": [-0.34, 0.51, 9.0, 9.8, 10.3], "RPBE": [-0.38, 0.38, 10.4, 11.0, 11.4], "bonds_at_the_saddle": "C–H 1.48 Å", "log10_prefactor": 14.3}, {"step": "CH2C(C)O* → CCO* + CH2*", "times": "2", "rev-vdW-DF2": [-0.26, 0.67, 7.8, 9.0, 9.8], "r²SCAN+rVV10": [-0.2, 0.8, 6.5, 7.8, 8.8], "optB88-vdW": [-0.26, 0.69, 7.6, 8.8, 9.6], "RPBE": [-0.56, 0.44, 10.3, 11.0, 11.5], "bonds_at_the_saddle": "C–C 1.96 Å", "log10_prefactor": 14.9}, {"step": "CH2* → CH* + H*", "times": "2", "rev-vdW-DF2": [-0.92, 0.11, 12.5, 12.6, 12.7], "r²SCAN+rVV10": [-1.02, 0.1, 12.6, 12.7, 12.8], "optB88-vdW": [-0.86, 0.16, 12.0, 12.2, 12.3], "RPBE": [-0.84, 0.17, 11.9, 12.1, 12.2], "bonds_at_the_saddle": "C–H 1.45 Å", "log10_prefactor": 13.6}, {"step": "Ru* → Ru(s)", "reaction_energy_eV": {"rev-vdW-DF2": -0.82, "r²SCAN+rVV10": -0.86, "optB88-vdW": -0.75, "RPBE": -0.7}}, {"step": "CCO* → CO* + C*", "times": "6", "rev-vdW-DF2": [-0.98, 0.49, 8.1, 8.9, 9.5], "r²SCAN+rVV10": [-1.14, 0.44, 8.6, 9.3, 9.8], "optB88-vdW": [-0.84, 0.61, 6.8, 7.8, 8.6], "RPBE": [-0.78, 0.59, 7.0, 8.0, 8.7], "bonds_at_the_saddle": "C–C 1.67 Å", "log10_prefactor": 13.2}, {"step": "CO* → CO(g)", "times": "8", "rev-vdW-DF2": [2.19, 2.19, -6.9, -2.9, -0.2], "r²SCAN+rVV10": [2.37, 2.37, -8.8, -4.5, -1.5], "optB88-vdW": [2.07, 2.07, -5.6, -1.8, 0.7], "RPBE": [1.63, 1.63, -0.9, 2.0, 4.0], "log10_prefactor": 16.3}, {"step": "CH* + C* → CHC*", "times": "2", "rev-vdW-DF2": [1.05, 1.58, -3.8, -0.8, 1.3], "r²SCAN+rVV10": [1.2, 1.72, -5.2, -2.0, 0.2], "optB88-vdW": [0.97, 1.55, -3.5, -0.6, 1.4], "RPBE": [0.96, 1.52, -3.1, -0.3, 1.7], "bonds_at_the_saddle": "C–C 1.92 Å", "log10_prefactor": 13.1}, {"step": "CHC* → C2* + H*", "times": "2", "rev-vdW-DF2": [0.4, 1.44, -0.4, 2.0, 3.7], "r²SCAN+rVV10": [0.31, 1.44, -0.4, 2.0, 3.7], "optB88-vdW": [0.47, 1.51, -1.2, 1.3, 3.1], "RPBE": [0.49, 1.49, -1.0, 1.5, 3.3], "bonds_at_the_saddle": "C–H 1.46 Å", "log10_prefactor": 14.6}, {"step": "C2* + O* → CCO*", "times": "2", "rev-vdW-DF2": [0.18, 1.66, -4.6, -1.5, 0.6], "r²SCAN+rVV10": [0.36, 1.82, -6.3, -2.9, -0.6], "optB88-vdW": [0.07, 1.6, -3.9, -1.0, 1.1], "RPBE": [-0.18, 1.67, -4.7, -1.6, 0.6], "bonds_at_the_saddle": "C–O 1.85 Å", "log10_prefactor": 13.1}, {"step": "2 H* → H2*, with no saddle by assumption", "times": "7", "note": "Many starts of H2* fell apart as they relaxed on the learned potential PET-MAD, so the simulation lets it split and rejoin with no saddle, beside any path that has one. DFT didn't test that.", "reaction_energy_eV": {"rev-vdW-DF2": 0.81, "r²SCAN+rVV10": 0.92, "optB88-vdW": 0.74, "RPBE": 0.74}}, {"step": "H2* → H2(g)", "times": "7", "rev-vdW-DF2": [0.53, 0.53, 9.0, 9.9, 10.5], "r²SCAN+rVV10": [0.68, 0.68, 7.4, 8.6, 9.4], "optB88-vdW": [0.47, 0.47, 9.6, 10.4, 10.9], "RPBE": [0.32, 0.32, 11.3, 11.8, 12.1], "log10_prefactor": 14.6}]}, {"dose": "O3", "sum": "10/3 O3(g) + 4 C* → 4 CO2(g) + 2 O*", "steps": [{"step": "O3(g) → 3 O*", "times": "10/3", "note": "No minimum was found for O3*, whose pieces stand for it.", "rev-vdW-DF2": [-10.74, 0.0, 5.1, 5.0, 5.0], "r²SCAN+rVV10": [-11.52, 0.0, 5.1, 5.0, 5.0], "optB88-vdW": [-10.78, 0.0, 5.1, 5.0, 5.0], "RPBE": [-9.54, 0.0, 5.1, 5.0, 5.0]}, {"step": "C* + O* → CO*", "times": "4", "rev-vdW-DF2": [0.78, 2.29, -10.9, -6.7, -3.7], "r²SCAN+rVV10": [0.95, 2.45, -12.6, -8.1, -4.9], "optB88-vdW": [0.69, 2.28, -10.8, -6.6, -3.6], "RPBE": [0.52, 2.25, -10.5, -6.4, -3.4], "bonds_at_the_saddle": "C–O 1.76 Å", "log10_prefactor": 13.4}, {"step": "CO* + O* → CO2*", "times": "4", "rev-vdW-DF2": [1.28, 1.52, -3.3, -0.5, 1.5], "r²SCAN+rVV10": [1.24, 1.58, -4.0, -1.0, 1.0], "optB88-vdW": [1.27, 1.46, -2.7, 0.1, 2.0], "RPBE": [1.4, 1.51, -3.2, -0.4, 1.6], "bonds_at_the_saddle": "C–O 1.68 Å", "log10_prefactor": 12.9}, {"step": "CO2* → CO2(g)", "times": "4", "rev-vdW-DF2": [0.86, 0.86, 7.4, 9.0, 10.1], "r²SCAN+rVV10": [1.14, 1.14, 4.4, 6.5, 8.0], "optB88-vdW": [0.79, 0.79, 8.1, 9.6, 10.6], "RPBE": [-0.15, 0.0, 13.0, 13.1, 13.1], "log10_prefactor": 16.5}]}]}, "competing_reactions": {"fastest_steps_of_each_reactant_and_ligand": {"Ru(acac)2(CO)2*": [{"step": "Ru(acac)2(CO)2* → Ru(CH3C(O)CHC(CH2)O)(acac)(CO)2* + H*", "values": "as above"}, {"step": "Ru(acac)2(CO)2* → Ru(acac)2(CO)* + CO*", "rev-vdW-DF2": [-0.97, 0.15, 11.3, 11.7, 12.0], "r²SCAN+rVV10": [-0.94, 0.17, 11.0, 11.5, 11.8], "optB88-vdW": [-0.93, 0.08, 12.1, 12.3, 12.5], "RPBE": [-1.01, 0.06, 12.2, 12.4, 12.6], "bonds_at_the_saddle": "Ru–C 2.79 Å", "log10_prefactor": 13.0}, {"step": "Ru(acac)2(CO)2* → Ru(acac)(CO)2* + acac*", "rev-vdW-DF2": [-1.28, 0.17, 10.9, 11.3, 11.5], "r²SCAN+rVV10": [-1.23, 0.25, 10.1, 10.6, 10.9], "optB88-vdW": [-1.22, 0.15, 11.2, 11.5, 11.7], "RPBE": [-1.61, 0.06, 12.1, 12.2, 12.3], "bonds_at_the_saddle": "Ru–O 2.54 Å", "log10_prefactor": 12.8}, {"step": "Ru(acac)2(CO)2* → Ru(acac)2(CO)2(g)", "rev-vdW-DF2": [4.57, 4.57, -27.9, -19.1, -13.0], "r²SCAN+rVV10": [5.49, 5.49, -37.8, -27.3, -19.9], "optB88-vdW": [4.29, 4.29, -25.0, -16.7, -11.0], "RPBE": [0.22, 0.22, 13.0, 13.1, 13.1], "log10_prefactor": 21.0}], "acac*": [{"step": "acac* → CH3C(O)CHC(CH2)O* + H*", "rev-vdW-DF2": [-0.56, 0.14, 12.3, 12.4, 12.5], "r²SCAN+rVV10": [-0.64, 0.14, 12.3, 12.4, 12.5], "optB88-vdW": [-0.55, 0.17, 11.9, 12.1, 12.3], "RPBE": [-0.52, 0.17, 12.0, 12.2, 12.3], "bonds_at_the_saddle": "C–H 1.50 Å", "log10_prefactor": 13.7}, {"step": "acac* + O* → CH3C(O)CHC(CH2)O* + OH*", "rev-vdW-DF2": [0.03, 1.13, 2.1, 4.0, 5.4], "r²SCAN+rVV10": [-0.03, 1.2, 1.4, 3.4, 4.9], "optB88-vdW": [0.0, 1.15, 1.9, 3.8, 5.2], "RPBE": [0.08, 1.19, 1.4, 3.5, 4.9], "bonds_at_the_saddle": "C–H 1.41 Å, H–O 1.35 Å", "log10_prefactor": 14.0}], "CO*": [{"step": "CO* → C* + O*", "rev-vdW-DF2": [-0.78, 1.51, -3.3, -0.5, 1.4], "r²SCAN+rVV10": [-0.95, 1.5, -3.2, -0.5, 1.4], "optB88-vdW": [-0.69, 1.59, -4.1, -1.3, 0.8], "RPBE": [-0.52, 1.73, -5.6, -2.5, -0.3], "bonds_at_the_saddle": "C–O 1.76 Å", "log10_prefactor": 12.7}, {"step": "CO* → CO(g)", "values": "as above"}]}, "the_precursor_alone": {"about": "One dose and purge of the precursor on the clean face at 400 °C, in rev-vdW-DF2's simulation.", "gases_given_off_less_taken_up_per_nm2": {"H2(g)": 16, "CO(g)": 15, "Ru(acac)2(CO)2(g)": -2.6, "CO2(g)": 0.17}, "left_on_each_nm2": {"CHCC*": 4.9, "C2*": 0.35, "C*": 0.14}, "one_of_its_routes": "Ru(acac)2(CO)2(g) → Ru(s) + 2 CHCC* + 6 CO(g) + 6 H2(g)", "steps": [{"step": "Ru(acac)2(CO)2(g) → Ru(acac)2(CO)2*", "values": "as above"}, {"step": "Ru(acac)2(CO)2* → Ru(CH3C(O)CHC(CH2)O)(acac)(CO)2* + H*", "values": "as above"}, {"step": "Ru(CH3C(O)CHC(CH2)O)(acac)(CO)2* → Ru(acac)(CO)2* + CH3C(O)CHC(CH2)O*", "values": "as above"}, {"step": "Ru(acac)(CO)2* → Ru(acac)(CO)* + CO*", "values": "as above"}, {"step": "Ru(acac)(CO)* → Ru(acac)* + CO*", "values": "as above"}, {"step": "Ru(acac)* → Ru(CH3C(O)CHC(CH2)O)* + H*", "values": "as above"}, {"step": "Ru(CH3C(O)CHC(CH2)O)* → Ru* + CH3C(O)CHC(CH2)O*", "values": "as above"}, {"step": "CH3C(O)CHC(CH2)O* → CH2C(O)CHC(CH2)O* + H*", "times": "2", "values": "as above"}, {"step": "CH2C(O)CHC(CH2)O* → CH2C(O)CHC(CH)O* + H*", "times": "2", "values": "as above"}, {"step": "CH2C(O)CHC(CH)O* → CH2C(O)CHC(C)O* + H*", "times": "2", "values": "as above"}, {"step": "CH2C(O)CHC(C)O* → CH2C(CH)O* + CCO*", "times": "2", "values": "as above"}, {"step": "CH2C(CH)O* → CH2C(C)O* + H*", "times": "2", "values": "as above"}, {"step": "CH2C(C)O* → CCO* + CH2*", "times": "2", "values": "as above"}, {"step": "CCO* → CO* + C*", "times": "4", "values": "as above"}, {"step": "CO* → CO(g)", "times": "6", "values": "as above"}, {"step": "CH2* → CH* + H*", "times": "2", "values": "as above"}, {"step": "CH* + C* → CHC*", "times": "2", "values": "as above"}, {"step": "CHC* + C* → CHCC*", "times": "2", "rev-vdW-DF2": [0.85, 1.76, -5.8, -2.5, -0.2], "r²SCAN+rVV10": [0.99, 1.86, -6.8, -3.3, -0.9], "optB88-vdW": [0.73, 1.76, -5.8, -2.5, -0.2], "RPBE": [0.79, 1.75, -5.6, -2.3, -0.1], "bonds_at_the_saddle": "C–C 1.82 Å", "log10_prefactor": 13.0}, {"step": "2 H* → H2*, with no saddle by assumption", "times": "6", "values": "as above"}, {"step": "H2* → H2(g)", "times": "6", "values": "as above"}, {"step": "Ru* → Ru(s)", "values": "as above"}]}, "by_thermodynamics": {"about": "Each reactant's most favourable overall reaction by itself or with the film, whatever its rate, among the calculated solids and this network's gases, by rev-vdW-DF2's free energy at 300 °C.", "Ru(acac)2(CO)2": {"reaction": "Ru(acac)2(CO)2(g) → Ru(s) + 11/2 C(s) + 3 CO2(g) + 7/2 CH4(g)", "electronic energy, and free energy at 200, 300 and 400 °C with each gas at 1 bar, in eV": {"rev-vdW-DF2": [-3.04, -6.67, -7.35, -8.02], "r²SCAN+rVV10": [-2.85, -6.47, -7.16, -7.82], "optB88-vdW": [-2.87, -6.49, -7.18, -7.85], "RPBE": [-3.36, -6.99, -7.67, -8.34]}, "agreement": "The functionals agree on the sign at 300 °C, where they differ by up to 0.51 eV, or 7% of its mean size."}, "O3": {"reaction": "3/2 Ru(s) + O3(g) → 3/2 RuO2(s)", "electronic energy, and free energy at 200, 300 and 400 °C with each gas at 1 bar, in eV": {"rev-vdW-DF2": [-6.59, -5.51, -5.3, -5.09], "r²SCAN+rVV10": [-7.4, -6.32, -6.11, -5.9], "optB88-vdW": [-7.05, -5.96, -5.75, -5.54], "RPBE": [-5.23, -4.15, -3.94, -3.73]}, "agreement": "The functionals agree on the sign at 300 °C, where they differ by up to 2.17 eV, or 41% of its mean size."}}, "decomposition_in_the_gas": {"method": "Single points in Gaussian bases in our DFT code, on PBE0-D3(BJ) structures, for the single steps that a search with the learned potential OrbMol-v2 found likeliest. Saddles have transition-state theory's rates, and bonds that break without one a ceiling, from rejoining at every collision. The rates are for 10 Pa of the vapour in 100 Pa of N2, and are forward ones alone, so less is lost where the products rejoin. Surfaces, chains and routes of several steps aren't counted, and can be far faster. Against 5 measured rates of silanes' and aluminium alkyls' eliminations at high pressure, the rates were off by a mean factor of 18.1 in ωB97M-V, 19.8 in PBE0-D3(BJ) and 86.0 in r²SCAN-D4. As free-energy barriers, in ωB97M-V, 8 differences between them of over 0.2 eV (0.68 on average) were 29% off, and 100% had the right sign. So ωB97M-V missed our pass mark (tenfold, with differences under 50% off and 85% right in sign). No transition metal's rate was checked, nor the slowing at low pressure. These rates aren't in the simulation.", "Ru(acac)2(CO)2": {"fastest_at_400_°C": "Ru(acac)2(CO)2 → Ru(acac)2(CO) + CO", "log10 of a ceiling on the calculated channels' forward rate per second at 200, 300 and 400 °C": {"ωB97M-V": [0.8, 3.8, 5.8], "PBE0-D3(BJ)": [-1.2, 2.2, 4.5], "r²SCAN-D4": [-3.8, 0.0, 2.6], "ωB97M(2)": [-1.1, 2.2, 4.6], "CCSD(T)": [-0.4, 2.8, 5.1]}}, "O3": {"fastest_at_400_°C": "O3 → O2 + O", "log10 of a ceiling on the calculated channels' forward rate per second at 200, 300 and 400 °C": {"ωB97M-V": [0.5, 1.8, 2.7], "PBE0-D3(BJ)": [0.5, 1.8, 2.7], "r²SCAN-D4": [-1.4, 0.2, 1.4], "ωB97M(2)": [0.3, 1.6, 2.5], "CCSD(T)": [-1.6, 0.1, 1.3]}}}}, "simulated_growth": {"about": "Simulated every 25 °C. Growth is the metal's atoms a nm² in the last cycle, and counts from 0.15. It's unlimited, as in chemical vapour deposition, if it's over 30 or if a dose of the precursor by itself still deposits over a quarter as much after 200 to 1,900 s of it, on the shared steps, which lack any traps or routes that this cycle's add. That deposit may then still be changing, by tenfold or more. What one reactant deposits otherwise is named at about that share, and etching is a net loss of the metal. Such rates assume an endless supply of gas. Self-limited growth needn't be saturated, since the cycle may clear the residues that stop a reactant by itself. A window is where growth is self-limited, the metal's share of the deposit is within 9 at.% of the film's, the precursor doesn't go on depositing with its residues, and no foreign solid is named. One is named only if it's favoured at the end of every dose (in unlimited growth, of the precursor's), among the elements and the incomplete set of compounds, nearly all binary, that were calculated. The face also has to hold over one atom a nm² of each of its foreign elements, even if only in whole ligands, so a solid may be favoured within a window too. Of several, the one that gains most for each of its atoms is named, though another may be more stable. All four functionals put every checked deposition from a halide, a carbonyl or RuO4 too far uphill, by about half of its enthalpy's mean size, so a lack of growth, or etching, may be false even where they agree.", "doubt": "As the precursor lands, a ligand already lets go of much of its hold on the metal, so its binding includes that, and its first barriers aren't those of the whole molecule. Whether a search finds such a form is partly chance, and can make similar precursors' binding differ by over 2 eV. The precursor's carbon has no sink in the model's main runs, so any that stays shuts the face, and limits the growth by assumption. A lack of deposition by the precursor alone, or a window's upper end, is therefore no sign that it's stable. In the other limit, if its carbon can also become graphite with no barrier, which may be too easy, the precursor alone first goes on depositing at 150 °C in rev-vdW-DF2. Only bare C atoms and chains become graphite, so any other fragments can jam the face, and delay that by over 100 K. RuO3 leaves as fast as its vapour pressure in the model allows at 650 °C in r²SCAN+rVV10. That rate is an upper bound, and the pressure can be several powers of ten off, so any etching, onset or end of growth there is unsure. Up to 400 °C the film is etched as RuO4 in only some functionals (325 to 400 °C in RPBE), so that may be their error. Near or below the simulated amounts of O*, DFT's layers rebuild the face or react, so their saturation is unsure, and a real face may go on reacting. Whether rev-vdW-DF2 has a window rests on which adsorbates are assumed to crowd each other.", "rev-vdW-DF2": {"outcomes": {"50 to 125 °C": "no growth of Ru, with solid RuO2 favoured", "150 to 625 °C": "self-limited growth", "650 °C": "etching"}, "°C": [100, 150, 200, 250, 300, 350, 400], "Ru in a cycle": [0, 1.8, 1.9, 2.2, 3.2, 3.4, 3.8], "Ru from the precursor alone, with no sink for its carbon": [0, 0, 0.011, 0, 0, 0, 0], "Ru from the precursor alone, if its residues can form solids, and its carbon graphite, with no barrier": [0.0051, 1.1, 3.8, 66, 1000, 5700, 28000], "earlier_cycles_that_did_grow_where_the_last_doesn't,_if_ten_or_more": {"125 °C": 15}, "C left in broken ligands by its first dose": [14, 19, 19, 17, 16, 16, 16], "at_125_°C_where_the_cycles_give_no_growth": {"left_on_each_nm2": {"O*": 15, "RuO(acac)*": 1.6, "CCO*": 0.93}, "most_limiting_step": "Ru(acac)(CO)* → Ru(CO)* + acac*, in the dose and purge of Ru(acac)2(CO)2. Its barrier on the bare face is 0.87 eV. Made ten times faster both ways, it raises the growth a few cycles later from 0.0001 to 0.00017, the most of 34 tried that pile up no residue. Over the last 20 of 200 more cycles the mean growth is 6.8e-05 with that haste, and 2.6e-05 without."}}, "r²SCAN+rVV10": {"outcomes": {"50 to 125 °C": "no growth of Ru, with solid RuO2 favoured", "150 to 650 °C": "self-limited growth"}, "°C": [100, 150, 200, 250, 300, 350, 400], "Ru in a cycle": [0, 1.6, 1.8, 1.9, 2.8, 3.3, 3.6], "Ru from the precursor alone, with no sink for its carbon": [0, 0, 0, 0, 0, 0, 0], "Ru from the precursor alone, if its residues can form solids, and its carbon graphite, with no barrier": [0, 0.086, 2.6, 11, 190, 2000, 11000], "C left in broken ligands by its first dose": [13, 19, 19, 18, 15, 16, 16], "at_125_°C_where_the_cycles_give_no_growth": {"left_on_each_nm2": {"O*": 15, "RuO(acac)*": 1.4, "CCO*": 0.31, "Ru(CH3C(O)CHC(CH2)O)(acac)*": 0.24}, "most_limiting_step": "CCO* → CO* + C*, in the dose and purge of O3. Its barrier on the bare face is 0.44 eV. Made ten times faster both ways, it raises the growth a few cycles later from 0.00016 to 0.00041, the most of 1 tried that pile up no residue. Over the last 20 of 200 more cycles the mean growth is 0.00029 with that haste, and 0.00014 without."}}, "optB88-vdW": {"outcomes": {"50 to 125 °C": "no growth of Ru, with solid RuO2 favoured", "150 to 600 °C": "self-limited growth", "625 °C": "no growth of Ru", "650 °C": "etching"}, "°C": [100, 150, 200, 250, 300, 350, 400], "Ru in a cycle": [0, 1.1, 1.9, 2.3, 3.3, 3.4, 3.8], "Ru from the precursor alone, with no sink for its carbon": [0, 0, 0.011, 0, 0, 0, 0], "Ru from the precursor alone, if its residues can form solids, and its carbon graphite, with no barrier": [0.0068, 1.5, 2.7, 20, 570, 2400, 12000], "C left in broken ligands by its first dose": [13, 18, 19, 16, 16, 16, 16], "at_125_°C_where_the_cycles_give_no_growth": {"left_on_each_nm2": {"O*": 15, "RuO(acac)*": 1.6, "CCO*": 1.6}, "most_limiting_step": "Ru(acac)* → Ru(CH3C(O)CHC(CH2)O)* + H*, in the dose and purge of Ru(acac)2(CO)2. Its barrier on the bare face is 0.34 eV. Made ten times faster both ways, it raises the growth a few cycles later from 5.1e-07 to 3.4e-06, the most of 37 tried that pile up no residue. Over the last 20 of 200 more cycles the mean growth is 1.9e-06 with that haste, and 3.5e-07 without."}}, "RPBE": {"outcomes": {"50 to 200 °C": "no growth of Ru, with solid RuO2 favoured", "225 to 275 °C": "no growth of Ru", "300 to 650 °C": "etching"}, "°C": [100, 150, 200, 250, 300, 350, 400], "Ru in a cycle": [0, 0, 0.0054, 0.043, -0.19, -0.32, -0.46], "Ru from the precursor alone, with no sink for its carbon": [0, 0, 0, 0, 0, 0, 0], "Ru from the precursor alone, if its residues can form solids, and its carbon graphite, with no barrier": [0, 0, 0, 0, 0, 0, 0], "C left in broken ligands by its first dose": [0.86, 0.71, 0.56, 0.35, 0.21, 0.14, 0.094], "at_275_°C_where_the_cycles_give_no_growth": {"left_on_each_nm2": {"O*": 9.4}}}, "rev-vdW-DF2, if every adsorbate crowds every other": {"50 °C": "no growth of Ru, with solid RuO2 favoured", "75 to 275 °C": "no growth of Ru, with solid C favoured", "300 °C": "no growth of Ru, with solid RuO2 favoured", "325 to 375 °C": "self-limited growth, with solid C favoured", "400 to 475 °C": "no growth of Ru, with solid RuO2 favoured", "500 °C": "etching, with solid RuO2 favoured", "525 to 650 °C": "etching"}}, "one_simulated_cycle": {"about": "Cycle 3 of rev-vdW-DF2's simulation at 275 °C, on each nm². Only the largest amounts are given.", "doses": [{"dose": "Ru(acac)2(CO)2", "gases_given_off_less_taken_up": {"H2(g)": 18, "CO(g)": 16, "CO2(g)": 4.3, "Ru(acac)2(CO)2(g)": -2.9, "H2O(g)": 0.64}, "left_after_its_purge": {"O*": 4.5, "CHCC*": 3.8, "C*": 1.1, "CCO*": 0.69}}, {"dose": "O3", "gases_given_off_less_taken_up": {"O2(g)": 24000000, "O3(g)": -16000000, "CO2(g)": 14, "H2O(g)": 1.9, "H2(g)": 0.015}, "left_after_its_purge": {"O*": 13}}]}, "simulated_window_up_to_400_°C": {"rev-vdW-DF2": "150 to 400 °C", "r²SCAN+rVV10": "150 to 400 °C", "optB88-vdW": "150 to 400 °C", "RPBE": "none", "agreement": "The functionals disagree on whether there is one.", "rev-vdW-DF2, if every adsorbate crowds every other": "none", "what the precursor's own deposition leaves of each window if its carbon can also become graphite with no barrier": {"rev-vdW-DF2": "none", "r²SCAN+rVV10": "150 °C", "optB88-vdW": "none"}, "caveat": "Within rev-vdW-DF2's window, a long dose of the precursor by itself favours solid C. It might go on decomposing on that solid, which the model can't show, so a real window may end far lower.", "solids_within_a_cycle": "At 275 °C rev-vdW-DF2 favours solid C after Ru(acac)2(CO)2, by 0.64 eV an atom; and RuO2 after O3, by 0.73 eV an atom. The model keeps such atoms on top, for another dose to remove, so a real film may be less pure, or that solid."}}